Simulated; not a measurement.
{"formula": "K2Ag2SnS4", "space_group": "P2/c", "property": "Mössbauer parameters", "of": {"nucleus": "119Sn"}, "method": {"name": "r²SCAN+rVV10", "program": "dft", "known_error": "In our tests its isomer shifts missed 27 measured ones by 0.12 mm/s on average, and its splittings were typically a quarter off, and too large for tin(II)."}, "notes": ["The parameters are for atoms at rest. Velocities are for the γ ray of 23.87 keV. The splitting has the sign of eQVzz, for the excited level's tabulated quadrupole moment Q of −132 mb (Stone, IAEA, INDC(NDS)-0833, 2021).", "The isomer shift is against CaSnO₃ or SnO₂, from the density at the nucleus by a straight line that is fitted to the measured shifts of 27 sites. How well it ranks similar crystals hasn't been tested.", "Spin–orbit coupling is left out, which can move the gradients at and beside Sn. In our tests it moved some heavy elements' by next to nothing, and Bi's in Bi₂Se₃ by over half.", "The remaining notes are on the crystal's structure and ground state.", "r²SCAN+rVV10 puts Cu's and Ag's filled d levels too high, so such a compound's gap is typically 0.6 to 1.1 eV too narrow, and can close."], "values": {"sites": {"Sn": {"isomer_shift_mm_per_s": 1.33, "quadrupole_splitting_mm_per_s": 0.47, "Vzz_1e21_V_per_m2": -5.22, "asymmetry": 0.69, "Vzz_axis": "at 49° to its shortest bond (to S)"}}}, "structure": {"cell": {"a": 7.304, "b": 5.682, "c": 11.642, "beta": 113.11}, "sites": [["K", "2a", 0, 0, 0], ["K", "2e", 0, 0.4718, 0.25], ["Ag", "4g", 0.5006, 0.2488, 0.0423], ["Sn", "2f", 0.5, 0.7494, 0.25], ["S", "4g", 0.2668, 0.037, 0.8104], ["S", "4g", 0.2677, 0.4674, 0.5756]], "relaxed_in": "r²SCAN+rVV10", "starting_structure": "a guess, made by putting other elements into another crystal's structure, and relaxing or resizing it with learned potentials"}, "ground_state": {"method": "r²SCAN+rVV10", "program": "dft", "energy_above_hull_meV_per_atom": 0, "magnetic_order": "none"}, "notes_on_the_results": {"notes": ["By Löwdin's projections, Sn's valence shell holds 1.17 s and 2.06 p electrons, of which the p orbital along the axis of Vzz holds 0.69 electrons, and the two across it 0.69 each on average. These counts move charge from anions to cations, so they compare only between sites with like neighbours, and to about 0.03 electron. In our tests an imbalance of under 0.2 electron followed the gradient poorly. In a few test crystals an s electron was worth about +3.6 mm/s of shift, and a p electron −0.4."]}, "run_times": {"this_property": ["r²SCAN+rVV10 single point with electric field gradients (18 atoms, 96 k-points): 10 s on 16 vCPUs (AMD EPYC).", "r²SCAN+rVV10 single point (18 atoms, 96 k-points): 11 s on 16 vCPUs (AMD EPYC).", "Together these used 5.6 vCPU-minutes."]}}